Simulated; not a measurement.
{"formula": "SrCuCrS3", "space_group": "Cmcm", "property": "band gap", "method": {"name": "HSE06, without phonons or spin–orbit coupling", "program": "dft", "known_error": "In our tests on 44 magnetic insulators of 3d metals, HSE06 missed the measured gap, mostly an edge of absorption, by 0.7 eV on average, and was usually too wide."}, "notes": ["The least direct gap is taken within one spin.", "HSE06's band edges were sought on its k-mesh, at points where the ground state's bands lie at or near their edges, and where its own levels pointed to a narrower gap. So a place that symmetry doesn't fix is usually taken from those bands, and is only rough.", "HSE06 can open a false gap in a magnetic chalcogenide, pnictide or intermetallic compound of V, Cr, Fe, Co or Ni that is really a metal, or make a real gap far too wide: in one of our tests three times the measured one.", "Coordinates of k are in the reciprocal axes of the conventional cell.", "The remaining notes are on the crystal's structure and ground state.", "r²SCAN can choose the wrong magnetic order, or give one to a crystal that really has none."], "structure": {"cell": {"a": 3.764, "b": 12.64, "c": 9.422}, "sites": [["Sr", "4c", 0, 0.25, 0.25], ["Cu", "4c", 0, 0.5322, 0.25], ["Cr", "4a", 0, 0, 0], ["S", "4c", 0, 0.9309, 0.25], ["S", "8f", 0, 0.3733, 0.5459]], "relaxed_in": "r²SCAN", "starting_structure": "a calculated one from the Open Quantum Materials Database"}, "values": {"band_gap_eV": 0.88, "gap_type": "indirect", "valence_top_at": "Γ", "conduction_bottom_at": "near k = (0.42, 1, 0)", "least_direct_gap_eV": 1.24, "least_direct_gap_at": "Γ"}, "ground_state": {"method": "r²SCAN", "program": "dft", "energy_above_hull_meV_per_atom": 48, "band_gap_eV": 0.34, "magnetic_order": "ferromagnetic"}, "notes_on_the_results": {"notes": ["Both edges belong to the majority spin."]}, "run_times": {"this_property": ["HSE06 single point with band energies, 2 runs (12 atoms, 48 k-points, bands at 2 k-points, spin-polarised): 38 to 46 s each on 16 vCPUs (AMD EPYC).", "PBEsol+U single point, 6 runs (12 atoms, 12 k-points, spin-polarised): 8 to 11 s each on 4 vCPUs (AMD EPYC), summing to 58 s.", "PBEsol+U search for the lowest filling of the orbitals (12 atoms, 12 k-points, spin-polarised, light settings): 8 s on 4 vCPUs (AMD EPYC).", "Together these used 27 vCPU-minutes."]}}